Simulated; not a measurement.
{"formula": "Hf3Pd2Zn7", "space_group": "R-3m", "property": "relaxed structure and formation energy", "method": {"name": "r²SCAN", "program": "dft", "known_error": "On alloys and other crystals with few anions or none in our tests, it missed measured formation enthalpies by 0.05 eV per atom and volumes by 1.5% on average. Its competing phases and elements may have used any of our builds. Put on one zero, their energies agreed within 0.13 meV per atom in nine of ten, but about one magnetic run in fifty ended in another state."}, "notes": ["A learned potential took the relaxation's first steps, and DFT finished it. No distortion of lower symmetry was looked for, except any that an order of spins or orbitals brings, so the crystal may be unstable against one.", "The values with spin–orbit coupling rest on a further run, with no atom moved and the spins started along c. All the others leave it out.", "The hull is built from a list of measured and predicted phases of these elements, in the same method. Most of those were relaxed by a learned potential and then loosely by DFT, which in a few left the potential's cell as it was.", "In our tests the cohesive energies of 22 transition metals missed by 0.4 eV per atom on average, and a compound carries its elements' errors in proportion.", "The states at the Fermi level are averaged over about 0.1 eV.", "A label such as Hf1 counts that element's sites, in the structure's order.", "The formation energy is relative to hcp Hf, fcc Pd (ferromagnetic in r²SCAN, unlike the real metal; the moments lower that metal by about 10 meV per Pd atom) and hcp Zn.", "Our list of phases has no other structure of this formula, so none was compared.", "r²SCAN can give a metal moments that are too large, or that the real one lacks, and can choose the wrong order."], "structure": {"cell": {"a": 5.115, "c": 25.202}, "sites": [["Hf", "3a", 0, 0, 0], ["Hf", "6c", 0, 0, 0.1448], ["Pd", "6c", 0, 0, 0.3344], ["Zn", "3b", 0, 0, 0.5], ["Zn", "18h", 0.1641, 0.8359, 0.2489]], "relaxed_in": "r²SCAN", "before_relaxation": {"source": "a calculated one from the Alexandria database", "space_group": "R-3m", "cell": {"a": 5.169, "c": 25.386}, "sites": [["Hf", "3a", 0, 0, 0], ["Hf", "6c", 0, 0, 0.1448], ["Pd", "6c", 0, 0, 0.3345], ["Zn", "3b", 0, 0, 0.5], ["Zn", "18h", 0.1639, 0.8361, 0.2485]]}}, "values": {"formation_energy_eV_per_atom": -0.35, "energy_above_hull_meV_per_atom": 52, "cohesive_energy_eV_per_atom": 3.48, "band_gap_eV": 0.0, "states_at_fermi_level_per_eV_per_atom": 0.53, "unenhanced_sommerfeld_coefficient_mJ_per_K2_per_mol_of_atoms": 1.25, "density_g_per_cm3": 10.52, "volume_Å3_per_atom": 15.86, "magnetic_order": "ferromagnetic", "kind_of_order_is_decided_in_this_method": true, "net_moment_μB_per_formula_unit": 2.15, "formation_energy_with_spin_orbit_eV_per_atom": -0.349, "band_gap_with_spin_orbit_eV": 0.0, "states_at_fermi_level_with_spin_orbit_per_eV_per_atom": 0.54, "dimensions_of_bonding": 3, "is_polar": false, "nearest_neighbours_Å": {"Zn–Zn": 2.52, "Pd–Zn": 2.58, "Hf–Pd": 2.95, "Hf–Zn": 2.98}, "neighbours": {"Hf1": "6 Pd at 2.95 Å, 12 Zn at 3.33 Å and 2 Hf at 3.65 Å", "Hf2": "12 Zn (6 at 2.98 and 6 at 3.00 Å) and 4 Hf (3 at 3.15 and 1 at 3.65 Å)", "Pd": "6 Zn (3 at 2.58 and 3 at 2.60 Å), 3 Hf at 2.95 Å and 3 Pd at 2.95 Å", "Zn1": "6 Zn at 2.56 Å and 6 Hf at 3.00 Å [icosahedron]", "Zn2": "5 Zn (2 at 2.52, 1 at 2.56 and 2 at 2.60 Å), 2 Pd at 2.58 and 2.60 Å and 5 Hf (2 at 2.98, 1 at 3.00 and 2 at 3.33 Å) [icosahedron]"}, "lowest_mixture_of_other_formulas": [{"formula": "Hf6Pd8Zn15", "space_group": "Fm-3m", "share_of_atoms": 0.575, "formation_energy_eV_per_atom": -0.483, "structure_is_by_analogy": true}, {"formula": "HfZn2", "space_group": "Fd-3m", "share_of_atoms": 0.393, "formation_energy_eV_per_atom": -0.288, "structure_is_from": "the Materials Project"}, {"formula": "PdZn3", "space_group": "I4/mmm", "share_of_atoms": 0.032, "formation_energy_eV_per_atom": -0.376, "structure_is_from": "the Materials Project"}], "energy_above_that_mixture_meV_per_atom": 52}, "run_times": {"relaxation_and_ground_state": ["The learned potential PET-MAD, first guess at the structure, which DFT may not use (12 atoms): 12 s on 4 vCPUs (AMD EPYC).", "r²SCAN single point, 4 runs (12 atoms): from 15 s (49 k-points, spin-polarised) to 31 s (256 k-points, spin-polarised, light settings) on 4 vCPUs (Intel Xeon), summing to 89 s.", "r²SCAN single point, 9 runs (spin-polarised): from 20 s (24 atoms, 98 k-points, light settings) to 3.7 min (48 atoms, 64 k-points, light settings) on 16 vCPUs, summing to 9.6 min.", "r²SCAN relaxation (12 atoms, 242 k-points, spin-polarised, 6 steps): 22 s on 16 vCPUs (Intel Xeon).", "r²SCAN single point (12 atoms, 196 k-points, spin-polarised, light settings): 3.2 min on 4 vCPUs (Intel Xeon).", "r²SCAN single point (24 atoms, 98 k-points, spin-polarised, light settings): 64 s on 16 vCPUs (Intel Xeon).", "r²SCAN single point with band energies (12 atoms, 512 k-points, bands at 150 k-points, spin-polarised): 23 s on 16 vCPUs (AMD EPYC).", "r²SCAN single point with density of states (12 atoms, 108 k-points, 864-point k-mesh for the density of states, spin-polarised): 17 s on 16 vCPUs (Intel Xeon).", "r²SCAN+SOC single point with density of states (12 atoms, 108 k-points, 864-point k-mesh for the density of states): 1.7 min on 16 vCPUs (Intel Xeon).", "Together these used 3.9 vCPU-hours."]}}